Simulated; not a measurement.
{"formula": "CsCaTbBr6", "space_group": "P-31c", "property": "refractive index and optical absorption", "method": {"name": "r²SCAN+rVV10 by independent particles, moved to HSE06's gap, without excitons, local fields, phonons or spin–orbit coupling", "program": "our DFT code", "known_error": "We have no test with 4f electrons held in the core, and in our tests on 54 other crystals with direct gaps over 1.2 eV, it missed the refractive index measured below the gap by 3% on average."}, "notes": ["The 4f electrons of Tb are held in the core, so every transition from or to them is missing, and the real crystal can absorb light below these onsets.", "The onsets rest on HSE06's gap, which is too narrow in such halides, and leave out excitons, which lower a real edge and so take back part of that error. In our tests on five, that gap lay from 1.5 eV under the measured edge of absorption to 0.3 above it.", "The remaining notes are on the crystal's structure and ground state.", "Tb is calculated as trivalent, with its 4f electrons held in the core, so their moment and levels are left out. Its PAW file is pslibrary's, regenerated with an added f projector that was set by agreement with VASP.", "The gap in r²SCAN+rVV10 is usually too narrow, but the 4f levels that are left out, above all Pr's and Tb's, can really lie inside a wide gap, and make the real one narrower still."], "values": {"refractive_index_at_long_wavelengths": 1.7, "electronic_permittivity": 2.89, "refractive_index_at_589_nm": 1.73, "birefringence_at_long_wavelengths": 0.002, "birefringence_at_589_nm": 0.002, "abbe_number": 33, "onset_of_direct_absorption_at_1_per_μm_eV": 5.96, "onset_above_band_gap_eV": 0.02, "onset_of_direct_absorption_at_10_per_μm_eV": 6.03, "direct_absorption_at_589_nm_per_μm": 0, "efficiency_of_an_ideal_solar_cell_0.5_μm_thick_by_direct_absorption_percent": 0.0}, "structure": {"cell": {"a": 7.427, "c": 15.163}, "sites": [["Cs", "2b", 0, 0, 0], ["Ca", "2c", "1/3", "2/3", 0.25], ["Tb", "2d", "2/3", "1/3", 0.25], ["Br", "12i", 0.0076, 0.3866, 0.6409]], "relaxed_in": "r²SCAN+rVV10", "starting_structure": "a calculated one from the Alexandria database"}, "ground_state": {"method": "r²SCAN+rVV10", "program": "our DFT code", "energy_above_hull_meV_per_atom": 34, "magnetic_order_without_4f_moments": "none"}, "notes_on_the_results": {"notes": ["Every transition is moved up by 0.76 eV, which makes the least direct gap 5.96 eV, as in HSE06. The band gap in HSE06 is 5.93 eV, and without phonons nothing is absorbed between the two.", "The transition across r²SCAN+rVV10's least direct gap, at M, is weak: its Kane energy 2|p|²/m is 0.01 eV, as a mean over polarisations (0.02 across c and 0.01 along c). That is summed over the 2 transitions within about 0.03 eV of the lowest. The first transition at that point whose mean Kane energy is 1 eV or more lies 0.11 eV higher. But absorption is strong just above that gap, so the transition across the least direct gap doesn't describe the edge.", "Up to 13 eV, the mean ε₂, smoothed by 0.1 eV, has peaks of 4.4 at 6.4 eV, 4.0 at 7.6 eV, 4.4 at 9.0 eV and 2.4 at 11.5 eV."]}, "run_times": {"this_property": ["Our DFT code, HSE06 single point with band energies (18 atoms, 12 k-points, bands at 3 k-points): 3.6 min on 16 vCPUs (Intel Xeon).", "Our DFT code, r²SCAN+rVV10 single point with independent-particle optics (18 atoms, 32 k-points, 213 bands, k·p interpolation between the k-points): 3.0 min on 4 vCPUs (Intel Xeon).", "Our DFT code, r²SCAN+rVV10 single point with independent-particle optics (18 atoms, 32 k-points, 1 k-point for the optics, 83 empty bands): 86 s on 4 vCPUs (Intel Xeon).", "Together these used 76 vCPU-minutes."]}}